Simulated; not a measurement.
{"step": "NH2* → NH* + H*", "face": "ε-TaN(10-11)", "about": "Part of a network of reactions for the thermal atomic layer deposition of TaN on itself. The slab was cut from the crystal at rev-vdW-DF2's lattice (a = 5.210, c = 2.913 Å), and is 9.2 Å thick, with its lowest 58% of atoms held and N outermost. In rev-vdW-DF2 it had the lowest surface energy of 12 endings with the film's own formula, of 4 low-index faces that aren't polar, each in its smallest cell. In rev-vdW-DF2's tests of this slab with Cl, CO and an adatom, a finer k-mesh than the energies' moved an energy of adsorption by up to 0.02 eV (0.7%), a wider cell (where the site was the same) by 0.006 eV (0.3%), and more held layers by 0.03 eV (1.1%), where the percentages are of those energies' mean size. Vibrations are taken on a rigid slab, so by the reduced mass the stretch of a bond to one of its N, other than H's, can be a quarter or more too low. The film is taken to be this form of the crystal, though it may grow in another, or be amorphous.", "method": "Plane-wave PAW DFT in our DFT code. rev-vdW-DF2 made the structures and vibrations, from starts that learned potentials proposed, and r²SCAN+rVV10, optB88-vdW and RPBE are single points on those structures. optB88-vdW is close kin to rev-vdW-DF2, so their agreement shows little, and RPBE has no dispersion, so it binds large fragments too weakly. A star marks what is adsorbed. Each fragment is alone in its cell on a clean face, where a film that grows is crowded and rough. Energies are electronic, with no zero-point energy unless they say so. The slab is Ta48N48, with its lowest 56 atoms held, in a cell of 1.12 nm² by 25 Å, with a dipole correction. Its k-mesh is 2×2 shifted for structures and 3×3 shifted for energies, which are extrapolated from a Gaussian smearing of 0.2 eV. Each energy had a search for lower electronic states. rev-vdW-DF2's also tested for a magnet, and the other methods have spin only where it found one. Wavenumbers are with the slab held still, so by the reduced mass the stretch of a bond to one of its atoms is too low, by up to about half where that atom is much the lighter. Reactants and products are each at their lowest found, and apart, from runs that aren't among those timed here. Atoms count as bonded within 1.22 times the sum of their covalent radii plus 0.1 Å, and hollows of different stacking aren't told apart.", "search": "The learned potential PET-MAD began 18 scans and 40 guesses with the bonds half made, and refined the lowest, which it also tried at 24 other places. Another learned potential climbed from 32 copies of the lowest tops. DFT tried 4 of the lowest paths, and a lower one may exist. Moves between sites and conformers are taken to be faster than the step. One calculator jumped between all these structures, which is the likely cause of any warning on its trajectory's energy.", "known_errors": ["Against 15 barriers of small molecules on Ru, Rh, Ir and NiAl, derived from measurements (three are those of functionals that match molecular beams, one of them RPBE), the mean absolute error was 0.41 eV (46% of the mean size) in rev-vdW-DF2, 0.50 (55%) in r²SCAN+rVV10, 0.35 (39%) in optB88-vdW and 0.16 (18%) in RPBE. On average rev-vdW-DF2 put the 7 from the gas 0.56 eV (77%) too low, the 5 splittings on the surface 0.29 eV (31%) too low and the 3 recombinations 0.28 eV (22%) too high. In rev-vdW-DF2, 29 differences between them of over 0.2 eV (0.87 on average) were 58% off, and 86% had the right sign. So rev-vdW-DF2 missed our pass mark (0.2 eV and 25%, with differences under 50% off and 85% right in sign). RPBE met it. Trends between faces are barely tested. No measured case had a halogen, a precursor or a large ligand, or was on Mo or a silicide.", "A random 162 steps were searched again on PET-MAD alone, about three times as hard and from another seed. In rev-vdW-DF2 its top was over 0.1 eV lower (about 14% of a typical barrier) in 24, and that much higher in 11. Only 10 of the lower ones were converged saddles that lead to the products, and those were at most 0.5 eV lower.", "As a test of the program alone, VASP made r²SCAN+rVV10 single points on the same structures for 1099 steps of smaller fragments without spin. Its barriers differed from our DFT code's by a mean 0.004 eV (0.6% of their mean size), and by at most 0.03."], "outcome": "The top is a saddle that was converged on DFT's forces, with a negative curvature along its mode. DFT relaxations from its two sides gave the structures before and after it. Those could stop at 0.05 eV/Å, so either may be a shelf and no true minimum.", "top_above_the_reactants_eV": {"rev-vdW-DF2": 1.0, "r²SCAN+rVV10": 1.03, "optB88-vdW": 1.06, "RPBE": 1.1, "range": "0.10 eV, 10% of their mean size (0.06 eV without RPBE)"}, "reaction_energy_eV": {"rev-vdW-DF2": -0.64, "r²SCAN+rVV10": -0.66, "optB88-vdW": -0.66, "RPBE": -0.55, "range": "0.11 eV, 18% of their mean size (0.02 eV without RPBE)", "signs": "agree"}, "rates": {"about": "By transition-state theory, at kT/h over the highest in free energy of the top and the two sides, with no tunnelling, diffusion or count of equivalent paths. Where two fragments meet, a constant is per site, and is to be multiplied by both coverages. The adsorbate's atoms vibrate harmonically on a rigid slab, with imaginary modes and those under 50 cm⁻¹ raised to that, which understates the entropy of what is loosely bound.", "°C": [200, 300, 400], "forward": {"rev-vdW-DF2_zero_point_change_to_the_top_eV": -0.19, "rev-vdW-DF2_prefactor_over_the_top_at_300_°C_per_s": "7.8e+12", "log10_rate_constant_per_s": {"rev-vdW-DF2": [4.3, 5.8, 6.9], "r²SCAN+rVV10": [3.9, 5.5, 6.7], "optB88-vdW": [3.6, 5.3, 6.5], "RPBE": [3.2, 4.9, 6.2], "range": [1.1, 0.9, 0.7], "range_without_RPBE": [0.7, 0.5, 0.4]}}, "backward": {"rev-vdW-DF2_zero_point_change_to_the_top_eV": -0.06, "rev-vdW-DF2_prefactor_over_the_top_at_300_°C_per_s": "7.9e+12", "log10_rate_constant_per_s": {"rev-vdW-DF2": [-3.9, -1.0, 1.1], "r²SCAN+rVV10": [-4.5, -1.4, 0.8], "optB88-vdW": [-4.8, -1.6, 0.6], "RPBE": [-4.1, -1.1, 1.0], "range": [0.9, 0.6, 0.5], "range_without_RPBE": [0.9, 0.6, 0.5]}}}, "in_rev-vdW-DF2": {"apart": {"NH2*": "N to 2 Ta", "H*": "H to 2 Ta", "NH*": "N to 3 Ta"}, "along_the_path": {"before": {"eV_against_the_top_on_the_structures_mesh": -0.89, "parting_N1–H3_Å": 1.02, "bonded": "N to 2 Ta"}, "top": {"eV_against_the_top_on_the_structures_mesh": 0.0, "parting_N1–H3_Å": 1.44, "bonded": "N to 2 Ta; H to 2 Ta"}, "after": {"eV_against_the_top_on_the_structures_mesh": -0.7, "parting_N1–H3_Å": 2.28, "bonded": "N to 2 Ta; H to 3 Ta"}}, "at_the_top": {"bonds_to_the_slab_Å": {"N1–Ta(s)": [2.01, 2.25], "H3–Ta(s)": [2.07, 2.23]}, "own_bonds_Å": {"N1–H2": 1.02}, "bader_charge_e": -1.05, "bader_charges_e": {"N1": -1.28, "H2": 0.38, "H3": -0.14}, "work_function_eV": {"clean": 4.28, "with_it": 4.13}, "d_band_centre_of_the_bonded_atoms_when_clean_eV": 0.94, "largest_move_of_a_slab_atom_Å": 0.08, "wavenumbers_cm-1": "1358i 207 373 601 658 740 1019 1178 3398", "structure_Å": "N1 0.00 0.00 0.62; H2 0.52 -0.15 1.49; H3 -0.67 -1.21 0.23; Ta(s) 0.82 -1.04 -1.20; Ta(s) -0.43 1.62 -0.50; Ta(s) -2.61 -1.06 -0.86"}}, "run_times": ["a search for a fragment's poses with the learned potential PET-MAD (99 atoms): 135 s on 16 vCPUs (AMD EPYC).", "a search for a step's saddles with the learned potential PET-MAD (99 atoms): 564 s on 16 vCPUs (AMD EPYC).", "rev-vdW-DF2 search for a saddle and its ends in our DFT code, with the learned potential PET-MAD choosing the steps, 2 runs (99 atoms): 848 to 920 s each on 16 vCPUs (AMD EPYC, Intel Xeon).", "rev-vdW-DF2 relaxation of a slab in our DFT code (96 atoms): 72 s on 16 vCPUs (AMD EPYC).", "rev-vdW-DF2 single point on a slab in our DFT code, with a search for lower electronic states, 3 runs (96 to 99 atoms): 51 to 1,173 s each on 16 vCPUs (AMD EPYC, Intel Xeon).", "r²SCAN+rVV10 single point on a slab in our DFT code, with a search for lower electronic states, 2 runs (96 to 99 atoms): 514 to 830 s each on 16 vCPUs (Intel Xeon).", "optB88-vdW single point on a slab in our DFT code, with a search for lower electronic states, 2 runs (96 to 99 atoms): 78 to 314 s each on 16 vCPUs (AMD EPYC, Intel Xeon).", "RPBE single point on a slab in our DFT code, with a search for lower electronic states, 2 runs (96 to 99 atoms): 83 to 153 s each on 16 vCPUs (AMD EPYC, Intel Xeon).", "searches for saddles and their ends with a learned potential, and not DFT (99 atoms): 9 s on one shared H100.", "rev-vdW-DF2 force constants of an adsorbate by finite differences in our DFT code (99 atoms): 449 s on 16 vCPUs (AMD EPYC)."]}